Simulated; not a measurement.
{"material": "amorphous Sb₄₃Ge₁₁Se₂₅Te₂₁", "family": "infrared chalcogenide glasses", "design": {"base": "Sb", "second": "Te", "second_percent": 21, "third": "Se", "third_percent": 25, "fourth": "Ge", "fourth_percent": 11}, "nominal_atomic_percent": {"Ge": 11.0, "Sb": 43.0, "Se": 25.0, "Te": 21.0}, "method": "One cell of this glass, which learned potentials quenched from the melt and DFT then relaxed. One cell's values scatter about the glass's. The melts were cooled under a load, which was chosen to bring six trial glasses near their measured densities. So fast a quench leaves more disorder than a real glass has, and the composition may really crystallise or unmix. VASP then calculated the cells in r²SCAN+rVV10 at one k-point, without spin. A learned potential proposes how the ions follow a strain or a field, and directions in which it slides are pinned. That can leave one cell's modulus a fifth too high. The moduli are Voigt's averages, an upper bound. Neighbours are counted within 0.4 Å of the sum of their covalent radii but not across four-membered rings, and their means are over the atoms. The mean bond length averages each kind of bond's median. The formation energy is from the elements' crystals and molecules, with no correction. The electrons' responses are plain r²SCAN's. The spectrum is of independent electrons on a finer mesh, with the empty bands raised by HSE06's shift. Tauc's line is fitted where α is 100,000 to 400,000 per cm. The index is at 1550 nm, from that spectrum alone. The index leaves out the defects' absorption, below the Tauc gap or under 0.25 eV in r²SCAN. A nearly gapless cell's index can be a fifth from the others'.", "check_against_measurements": {"summary": "Against measurements on chalcogenide films and glasses, this method's mean error, and its root-mean-square error in a change, were: density 3% low and 4% (32 cases, and 1 with no value); Young's modulus 14% low and 20% (32 cases); index 7% high and 11% (18 cases); dielectric constant κ 4% high and 24% (8 cases, and 2 with no value); Tauc gap 22% low and 29% (27 cases). Over amorphous materials of all sorts, they were 1% high and 2% for 50 bond lengths, and 1% high and 13% for 53 coordination numbers. Between like materials the Tauc gap did no better than predicting no change. There were too few cases to judge dielectric constant κ. No formation energy or thermal conductivity was compared.", "properties": {"density": {"bar": "met", "least_change_taken_as_resolved": "10%"}, "Young's modulus": {"bar": "missed, with an error in a change of 20%, against a bar of 13% and 44% for predicting no change", "least_change_taken_as_resolved": "22%"}, "refractive index": {"bar": "missed, with an error in a change of 11%, against a bar of 3.5% and 22% for predicting no change", "least_change_taken_as_resolved": "13%"}, "mean bond length": {"bar": "missed, with an error in a change of 2.7% among films, against a bar of 2% and 22% for predicting no change", "least_change_taken_as_resolved": "4%"}, "mean coordination number": {"bar": "missed, with an error in a change of 13% (15% among films), against a bar of 10% and 69% for predicting no change", "least_change_taken_as_resolved": "17%"}}, "failed": {"Tauc gap, between like materials": "an error in a change of 29%, against a bar of 9% and 24% for predicting no change"}}, "atoms_in_the_cell": {"Ge": 11, "Sb": 42, "Se": 25, "Te": 21}, "density_g_per_cm3": 5.563, "youngs_modulus_gpa": 22.967, "mean_coordination": 2.707, "mean_bond_length_angstrom": 2.737, "formation_energy_ev_per_atom": -0.039, "refractive_index": 4.456, "tauc_gap_ev": 0.717, "bulk_modulus_gpa": 19.125, "shear_modulus_gpa": 8.835, "hse06_gap_between_levels_at_gamma_ev": 0.807, "failures": ["It gave no response to a field. Its Born charges missed their sum rule by over 0.1 e an atom, as a stalled run's can, and it is left out."], "structure_from_the_learned_potential": {"cubic_cell_side_angstrom": 14.544, "positions_angstrom": {"Ge": [[5.917, 1.017, 10.881], [10.283, 11.543, 8.026], [12.517, 10.915, 4.319], [5.005, 1.765, 4.497], [11.772, 3.757, 2.014], [2.035, 7.917, 8.671], [13.559, 3.437, 5.466], [6.886, 13.126, 4.758], [5.157, 0.36, 2.478], [4.204, 3.527, 12.812], [4.409, 8.947, 11.021]], "Sb": [[0.469, 6.117, 7.6], [7.34, 11.362, 10.874], [8.15, 8.01, 12.929], [1.074, 4.086, 9.636], [1.712, 9.623, 3.726], [3.904, 8.695, 6.931], [0.521, 9.8, 14.448], [0.468, 9.703, 9.729], [3.331, 0.555, 6.279], [3.631, 0.523, 0.255], [8.037, 12.936, 8.477], [13.75, 5.242, 11.545], [2.08, 3.059, 14.396], [6.265, 9.464, 2.337], [9.749, 1.108, 8.708], [12.883, 6.958, 9.393], [4.498, 4.383, 4.836], [8.844, 1.871, 2.335], [4.079, 7.191, 0.085], [7.428, 14.22, 1.158], [7.022, 5.378, 3.841], [1.836, 0.47, 11.722], [8.732, 4.849, 13.902], [9.122, 9.978, 5.076], [9.253, 9.461, 0.592], [13.22, 14.377, 13.711], [0.519, 11.439, 7.404], [10.785, 11.136, 13.312], [11.369, 4.809, 8.159], [1.346, 12.401, 2.501], [3.21, 6.551, 10.633], [8.085, 4.121, 10.95], [12.173, 0.183, 7.358], [10.952, 14.348, 10.985], [5.225, 3.54, 7.486], [3.809, 12.77, 9.268], [0.4, 5.469, 2.981], [7.434, 6.801, 7.625], [13.492, 2.856, 8.087], [9.671, 9.656, 11.1], [11.443, 7.568, 0.618], [12.607, 14.372, 3.012]], "Se": [[5.003, 6.006, 8.295], [5.406, 5.557, 12.865], [10.701, 6.314, 12.927], [11.09, 8.986, 3.684], [4.052, 2.729, 10.577], [8.658, 6.421, 9.887], [6.888, 8.496, 4.723], [3.632, 9.69, 1.795], [13.943, 1.244, 1.299], [1.525, 14.099, 9.291], [6.329, 7.018, 1.425], [0.065, 8.347, 2.067], [4.733, 12.853, 3.728], [11.01, 12.409, 5.896], [5.225, 0.163, 8.065], [0.749, 2.984, 3.953], [13.982, 1.635, 11.909], [2.92, 11.146, 6.399], [0.817, 13.036, 13.148], [6.812, 11.59, 6.598], [2.651, 2.888, 7.19], [5.886, 9.478, 9.254], [13.567, 4.948, 0.792], [6.81, 3.411, 2.016], [4.632, 13.556, 11.615]], "Te": [[9.882, 5.764, 2.151], [10.799, 3.316, 10.551], [11.524, 1.751, 4.998], [12.896, 9.188, 12.774], [8.352, 4.428, 6.314], [8.644, 13.626, 12.343], [1.254, 6.899, 12.709], [13.393, 11.746, 1.268], [10.364, 2.498, 14.375], [8.638, 12.413, 2.968], [5.643, 9.58, 13.233], [12.467, 5.676, 4.843], [2.873, 7.028, 4.803], [7.441, 1.087, 5.329], [3.18, 4.817, 1.736], [13.916, 9.303, 5.999], [2.494, 10.723, 11.384], [0.209, 13.729, 4.71], [5.99, 1.741, 13.638], [10.029, 8.981, 7.615], [12.118, 12.023, 9.815]]}}, "structure_relaxed_by_dft": {"cubic_cell_side_angstrom": 14.665, "positions_angstrom": {"Ge": [[6.043, 0.955, 10.788], [10.364, 11.604, 7.961], [12.717, 10.961, 4.374], [5.09, 1.788, 4.571], [11.802, 3.854, 2.035], [2.127, 7.963, 8.813], [13.635, 3.634, 5.55], [6.976, 13.219, 4.806], [5.033, 0.341, 2.538], [4.537, 3.157, 13.028], [4.445, 8.973, 11.252]], "Sb": [[0.517, 6.112, 7.803], [7.335, 11.471, 10.936], [8.055, 8.062, 12.947], [1.056, 3.98, 9.815], [1.737, 9.642, 3.851], [4.009, 8.651, 7.01], [0.581, 9.804, 14.613], [0.551, 9.843, 9.77], [3.37, 0.61, 6.363], [3.147, 14.647, 0.644], [8.15, 12.999, 8.527], [13.822, 5.287, 11.625], [2.255, 2.654, 14.459], [6.208, 9.419, 2.292], [9.913, 1.05, 8.793], [13.003, 7.059, 9.484], [4.642, 4.399, 4.969], [8.869, 1.809, 2.291], [3.851, 6.835, 0.227], [7.267, 14.408, 1.078], [7.119, 5.394, 3.824], [1.644, 0.849, 11.717], [8.779, 4.876, 13.99], [9.209, 10.096, 4.935], [9.245, 9.436, 0.501], [13.256, 14.533, 13.829], [0.706, 11.524, 7.436], [10.849, 11.204, 13.46], [11.335, 4.96, 8.376], [1.65, 12.888, 2.526], [3.289, 6.571, 10.78], [8.098, 4.311, 10.974], [12.387, 0.317, 7.358], [11.112, 14.31, 11.026], [5.476, 3.526, 7.592], [3.714, 12.987, 9.484], [0.315, 5.604, 2.996], [7.535, 6.943, 7.628], [13.523, 2.973, 8.156], [9.684, 9.733, 11.217], [11.513, 7.593, 0.522], [12.7, 14.551, 3.039]], "Se": [[5.211, 5.945, 8.52], [5.238, 5.443, 13.139], [10.706, 6.376, 12.956], [11.23, 9.097, 3.601], [4.272, 2.783, 10.693], [8.939, 6.539, 9.814], [7.005, 8.536, 4.677], [3.604, 9.867, 1.911], [13.805, 1.421, 1.265], [1.407, 14.292, 9.41], [6.186, 6.937, 1.468], [14.629, 8.496, 2.142], [4.765, 13.002, 3.901], [11.098, 12.488, 5.844], [5.239, 0.097, 8.114], [0.74, 3.181, 4.083], [13.856, 1.742, 11.987], [3.081, 11.049, 6.425], [0.88, 13.472, 13.241], [6.952, 11.659, 6.638], [2.855, 2.965, 7.366], [5.886, 9.452, 9.42], [13.601, 5.016, 0.809], [6.867, 3.385, 2.025], [4.573, 13.826, 11.779]], "Te": [[9.903, 5.862, 2.089], [10.75, 3.293, 10.64], [11.624, 1.854, 5.001], [13.03, 9.332, 12.936], [8.605, 4.626, 6.29], [8.776, 13.667, 12.415], [1.257, 6.859, 12.824], [13.884, 12.08, 1.245], [10.481, 2.59, 14.528], [8.522, 12.467, 2.852], [5.718, 9.732, 13.419], [12.609, 5.895, 4.851], [2.73, 7.173, 4.792], [7.53, 1.059, 5.363], [3.116, 4.501, 1.784], [13.978, 9.384, 6.213], [2.522, 10.767, 11.576], [0.289, 14.171, 4.656], [6.794, 1.899, 13.325], [10.088, 9.041, 7.5], [12.176, 11.986, 9.798]]}}, "run_times": ["melt and quench on a learned NEP in LAMMPS, and an anneal on PET-MAD-S 1.6, 6 runs (99 to 101 atoms): 1,425 to 1,758 s each on 4 vCPUs (AMD EPYC).", "r²SCAN+rVV10 relaxation in VASP, 6 runs (99 to 101 atoms): 644 to 1,970 s each on 16 vCPUs (AMD EPYC, Intel Xeon).", "r²SCAN response to a field in VASP, 4 runs (99 to 101 atoms): 1,475 to 4,212 s each on 16 vCPUs (Intel Xeon).", "r²SCAN+rVV10 elastic constants in VASP, 6 runs (99 to 101 atoms): 595 to 1,639 s each on 16 vCPUs (Intel Xeon).", "HSE06 levels in VASP, 4 runs (99 to 101 atoms): 138 to 314 s each on 16 vCPUs (AMD EPYC, Intel Xeon).", "r²SCAN optical spectrum in VASP, 4 runs (99 to 101 atoms): 391 to 851 s each on 16 vCPUs (AMD EPYC, Intel Xeon).", "r²SCAN+rVV10 force constants in VASP, 3 runs (99 to 101 atoms): 591 to 693 s each on 16 vCPUs (AMD EPYC)."]}